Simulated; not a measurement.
{"formula": "C7H8N4", "space_group": "P2_12_12", "property": "orbital make-up of the electronic states", "method": {"name": "r²SCAN+rVV10, with Löwdin's projections of the states", "program": "our DFT code", "known_error": "In our tests on 61 crystals, our DFT code and VASP agreed within 0.05 eV on a centre and 1 point on a share nine times in ten, but another choice of orbitals often changes a share by 10 to 60% of itself, and typically moves a centre by 0.1 eV, or by 0.3 for an early metal's d and 0.7 for a metal's p."}, "notes": ["Our DFT code projects the states on free atoms' orbitals, made orthogonal by Löwdin's method, and our own script averages over energy, so counts and shares are approximate.", "A shell's centre is the mean energy of the middle 80% of its filled states, over all its element's atoms, and its marks are the means around their 10% and 90% points. Its count includes its share of the bonds, so a formally empty shell has one too.", "What a shell has below the lowest energy that is counted, as in the 2s bands of N, O and F, is left out, so its count can be short.", "Energies are from the valence-band top, and states are counted down to −12 eV. A shell may have gaps between its marks, so its centre is a mean and needn't be a level. Weight in a distant band can pull a mark far out, and the centre too.", "The shares of the highest filled and the lowest empty state are means over any states that are degenerate with them. Those within 0.3 eV can differ, since a flatter band nearby can outweigh that state.", "The rest of the states lies in shells that aren't named, such as most elements' outer s, or in no orbital, as between the atoms.", "The remaining notes are on the crystal's structure and ground state.", "In a crystal of molecules, the gap in r²SCAN+rVV10 was typically 35 to 45% narrower than by G₀W₀ in our tests."], "values": {"filled_shells": {"C 2p": {"electrons_per_atom": 2.7, "centre_eV": -4.98, "lower_mark_eV": -9.5, "upper_mark_eV": -0.3}, "H 1s": {"electrons_per_atom": 0.7, "centre_eV": -6.24, "lower_mark_eV": -9.6, "upper_mark_eV": -4.1}, "N 2p": {"electrons_per_atom": 3.4, "centre_eV": -4.15, "lower_mark_eV": -9.6, "upper_mark_eV": -1.2}}, "shares_within_0.3_eV_of_the_valence_band_top_percent": {"C 2p": 91, "N 2p": 8, "the rest": 1}, "shares_within_0.3_eV_of_the_conduction_band_bottom_percent": {"C 2p": 59, "N 2p": 27, "H 1s": 5, "the rest": 10}, "shares_of_the_highest_filled_state_percent": {"C 2p": 92, "N 2p": 7, "the rest": 1}, "shares_of_the_lowest_empty_state_percent": {"C 2p": 57, "N 2p": 29, "H 1s": 4, "the rest": 11}}, "structure": {"cell": {"a": 7.872, "b": 10.453, "c": 4.107}, "sites": [["C", "2a", 0, 0, 0.1257], ["C", "4c", 0.125, 0.1961, 0.8723], ["C", "4c", 0.1644, 0.6164, 0.3879], ["C", "4c", 0.2576, 0.0156, 0.7636], ["H", "4c", 0.0317, 0.2588, 0.9808], ["H", "4c", 0.0664, 0.9299, 0.2754], ["H", "4c", 0.0536, 0.6146, 0.5426], ["H", "4c", 0.2202, 0.4139, 0.2393], ["N", "4c", 0.1227, 0.0681, 0.9283], ["N", "4c", 0.2524, 0.2291, 0.682]], "relaxed_in": "r²SCAN+rVV10", "starting_structure": "a measured one from the Crystallography Open Database"}, "ground_state": {"method": "r²SCAN+rVV10", "program": "our DFT code", "energy_above_hull_meV_per_atom": 214, "magnetic_order": "none"}, "notes_on_the_results": {"notes": ["The remaining notes are on the crystal's structure and ground state.", "Its volume ends 9% smaller than in the measured structure from which it began. The calculation leaves out thermal and zero-point expansion."]}, "run_times": {"this_property": ["Our DFT code, r²SCAN+rVV10 single point with density of states (38 atoms, 72 k-points, 588-point k-mesh for the density of states): 56 s on 16 vCPUs (AMD EPYC)."]}}